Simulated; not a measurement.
{"formula": "RbLiHfSe3", "space_group": "P2_1/m", "property": "refractive index and optical absorption", "method": {"name": "r²SCAN+rVV10 by independent particles, moved to HSE06's gap, without excitons, local fields, phonons or spin–orbit coupling", "program": "dft", "known_error": "In our tests on 54 crystals with direct gaps over 1.2 eV, it missed the refractive index measured below the gap by 3% on average, while Abbe numbers were about a quarter too high, and absorption near the edge was often only half the measured."}, "notes": ["The onsets share the error of HSE06's gap. In our tests on 150 semiconductors to which it gave 1 to 4 eV, HSE06 missed the measured gap by 0.3 eV on average, and was up to about 1 eV too narrow in ionic ones.", "The remaining notes are on the crystal's structure and ground state.", "The gap in r²SCAN+rVV10 is typically 20 to 30% too narrow, by our tests.", "With spin–orbit coupling a gap in r²SCAN+rVV10 is usually too narrow, so it needn't be nearer the real one than the gap without."], "caution": "Some of these results are doubtful; see the notes after them.", "structure": {"cell": {"a": 8.928, "b": 3.952, "c": 9.607, "beta": 110.25}, "sites": [["Rb", "2e", 0.2224, 0.25, 0.2624], ["Li", "2e", 0.0755, 0.25, 0.6016], ["Hf", "2e", 0.68, 0.25, 0.1551], ["Se", "2e", 0.1291, 0.25, 0.8735], ["Se", "2e", 0.5323, 0.25, 0.8525], ["Se", "2e", 0.7787, 0.25, 0.4412]], "relaxed_in": "r²SCAN+rVV10", "starting_structure": "a calculated one from the Alexandria database"}, "values": {"refractive_index_at_long_wavelengths": 2.42, "electronic_permittivity": 5.85, "refractive_index_at_589_nm": 2.74, "refractive_index_at_589_nm_by_polarisation": {"at 19° from a": 2.44, "at 40° from c": 2.68, "along b": 3.06}, "birefringence_at_long_wavelengths": 0.261, "birefringence_at_589_nm": 0.613, "abbe_number": null, "onset_of_direct_absorption_at_1_per_μm_eV": 2.22, "onset_above_band_gap_eV": 0.33, "onset_of_direct_absorption_at_10_per_μm_eV": 3.18, "direct_absorption_at_589_nm_per_μm": 0.42, "efficiency_of_an_ideal_solar_cell_0.5_μm_thick_by_direct_absorption_percent": 16.7}, "ground_state": {"method": "r²SCAN+rVV10", "program": "dft", "energy_above_hull_meV_per_atom": 0, "magnetic_order": "none"}, "notes_on_the_results": {"notes": ["Every transition is moved up by 0.44 eV, which makes the least direct gap 1.90 eV, as in HSE06. That is also its band gap.", "The transition across r²SCAN+rVV10's least direct gap, at Γ, is forbidden or nearly so: its Kane energy 2|p|²/m is under 0.01 eV. The first transition at that point whose mean Kane energy is 1 eV or more lies 0.35 eV higher.", "Direct absorption that is under 1 per μm, but can still matter in a thick piece, begins at the least direct gap of 1.90 eV.", "Some polarisation reaches 1 per μm at 2.11 eV, and at 2.65 eV all of them do, a spread of 0.54 eV. The first polarisation lies along b and the last nearly perpendicular to the ab plane, 90° apart.", "Up to 9 eV, the mean ε₂, smoothed by 0.1 eV, has peaks of 1.7 at 2.5 eV, 7.4 at 3.7 eV, 6.3 at 5.8 eV and 6.3 at 7.0 eV.", "Light of 589 nm lies above the direct gap, so the index there is the real part of a complex one, which we haven't tested and which can change fast with the wavelength. The mean index rises by 0.0181 from 656 to 486 nm, for an Abbe number of 96.0, which doesn't count, since the crystal absorbs at or near those wavelengths.", "Sunlight (AM1.5G) offers 17.1 mA/cm² above the band gap of 1.90 eV, of which a film 500 nm thick on a mirror, with no reflection at its front, absorbs 11.5. With only the radiative loss of a perfect absorber with that gap, a film's efficiency would be 16.7%.", "Spin–orbit coupling, which is left out, narrows the least direct gap by 0.13 eV, and may move the onsets by as much."]}, "run_times": {"this_property": ["HSE06 single point with band energies (12 atoms, 48 k-points, bands at 3 k-points): 38 s on 16 vCPUs (Intel Xeon).", "r²SCAN+rVV10 single point with independent-particle optics (12 atoms, 60 k-points, 30-point k-mesh for the optics, 154 bands, k·p interpolation between the k-points): 79 s on 4 vCPUs (Intel Xeon).", "r²SCAN+rVV10 single point with independent-particle optics (12 atoms, 60 k-points, 1 k-point for the optics, 29 empty bands): 41 s on 4 vCPUs (Intel Xeon).", "Together these used 18 vCPU-minutes."]}}